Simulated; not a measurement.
{"formula": "La2MgRh3Ga4", "space_group": "P-4m2", "property": "optical response and colour of a metal", "method": {"name": "r²SCAN", "program": "dft", "known_error": "In our tests on 21 metals, its reflectance near 633 nm missed the measured one by 4 percentage points in the median, but by 19 to 28 in copper, TiN and AuAl₂, and in an earlier test by 38 in VN."}, "notes": ["The spectrum is that of independent particles, without local fields or spin–orbit coupling. The free electrons' damping isn't calculated, but taken as 0.1 eV. The transitions between bands are smeared by 0.1 eV, and their lifetimes, which would smooth peaks and dips, are left out.", "A reflectance is a flat surface's at normal incidence, and the colour is that of its mirror reflection in daylight. They and ε are means over polarisations. The film is free-standing and has that mean ε, and the sunlight is AM1.5G. The sphere is far smaller than the wavelength, and a value for a range is a mean over photon energy.", "r²SCAN misplaces the f levels of La, so the transitions from or to them are unreliable.", "The lowest plasmon is taken as the first energy at which ε₁ rises through zero with an ε₂ under 2, or under 5 if that zero is sharp. The strongest peak of energy loss can lie far higher. Over 8 eV ε₁ often grazes zero, so the plasmon can be many eV wide, and another zero could have counted. Its energy hasn't been tested against measurement."], "values": {"unscreened_plasma_energy_of_free_electrons_eV": 3.91, "least_unscreened_plasma_energy_over_polarisations_eV": 2.34, "polarisation_of_plasmon_and_onset": "across c", "lowest_plasmon_eV": 13.57, "interband_onset_eV": null, "reflectance_percent": {"450 nm": 55, "550 nm": 57, "633 nm": 55, "650 nm": 57}, "permittivity_at_633_nm": {"ε1": -4.8, "ε2": 15}, "interband_ε2": {"0.5 eV": 98, "0.75 eV": 55, "1 eV": 38, "1.25 eV": 27, "1.5 eV": 20, "2 eV": 15, "3 eV": 9.2, "5 eV": 6.4}, "plasmonic_quality_−ε1/ε2_at_633_nm": 0.31, "colour_CIELAB": {"L*": 80, "a*": -2, "b*": 1, "C*": 2}, "sunlight_absorbed_by_an_opaque_piece_percent": 36, "daylight_through_a_10_nm_film_percent": 27, "width_of_hyperbolic_range_eV": 0.0, "absorption_of_a_small_sphere_in_water_um2_per_um3": {"400 to 700 nm": 20, "700 to 1350 nm": 5.3}, "mean_interband_ε2_from_800_to_2500_nm": 43}, "structure": {"cell": {"a": 4.177, "c": 11.219}, "sites": [["La", "2g", 0, 0.5, 0.2663], ["Mg", "1a", 0, 0, 0], ["Rh", "1b", 0.5, 0.5, 0], ["Rh", "2g", 0, 0.5, 0.6277], ["Ga", "1c", 0.5, 0.5, 0.5], ["Ga", "1d", 0, 0, 0.5], ["Ga", "2g", 0, 0.5, 0.8572]], "relaxed_in": "r²SCAN", "starting_structure": "a calculated one from the Alexandria database"}, "ground_state": {"method": "r²SCAN", "program": "dft", "energy_above_hull_meV_per_atom": 83, "magnetic_order": "none"}, "notes_on_the_results": {"notes": ["The free electrons' plasma energy is 3.91 eV (4.5 across c and 2.3 along c). The plasmon is given for light polarised across c, where the crystal conducts best. That polarisation's ε₁ first rises through zero at 5.81 eV, but with an ε₂ of 5.0 that is too damped to count as a plasmon. With such a loss a zero counts only if its width is under a fifth of its energy, and this one's width is 3.29 eV. The lowest zero that is sharp, or has little loss, is the plasmon at 13.57 eV.", "For light polarised across c, the ε₂ of the transitions between bands is already over 1 at 0.3 eV, the lowest energy that is looked at, so no onset is given. A clear window, in which it stays under 1 just above the plasmon, is looked for only where the plasmon lies under 5 eV.", "At 633 nm, by axis, ε is −7.0 + 18i across c and −0.20 + 11i along c. Depending on the polarisation, it reflects 61% across c and 44% along c, a contrast of 17 points.", "The absorption of a small sphere of it in water has no strong, clear peak between 0.5 and 5 eV, but rises to 71 μm² per μm³ by 5 eV. The sphere's plasmon needs ε₁ near −3.5 and a small ε₂.", "From 4.28 eV to 4.61 eV, ε₁ is negative for one polarisation and positive for another, and that is the widest of several such stretches. But to count as hyperbolic it has to be larger in size than ε₂ in both, and no such range is 0.05 eV wide. Within that stretch it comes nearest at 4.36 eV, where ε is −0.67 + 6.2i across c and 0.54 + 7.1i along c."]}, "run_times": {"this_property": ["r²SCAN single point with independent-particle optics (10 atoms, 324 k-points, 162-point k-mesh for the optics, 169 bands, k·p interpolation between the k-points): 99 s on 4 vCPUs (AMD EPYC)."]}}